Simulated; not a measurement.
{"formula": "NaZnP", "space_group": "P4/nmm", "property": "point defect", "of": {"defect": "Mg on Na's site"}, "method": {"name": "HSE06 supercell at one k-point, with the atoms held where r²SCAN left them after a search in PBEsol, and corrected for its size", "program": "VASP 6.6.1, with our DFT code for the band gap and the permittivities, and pydefect 0.10.1 for the correction"}, "notes": ["Charges from +1 to −1 were calculated, in a supercell of 48 atoms whose images lie 10.6 Å apart. There, at one mean-value k-point, away from Γ, VASP relaxed ten defect structures with PBEsol, and then, with r²SCAN, the best at each charge that the defect held. A relaxation stops, often at its first step in the second functional, once it is predicted to gain under 4 meV more in the first or 8 meV in the second, and that gain is counted. One that runs out of steps may have up to 50 meV left. The size correction (after Kumagai and Oba) uses a static permittivity of 10.8 to 18.2 by axis.", "Only the nearest neighbours are listed, so longer bonds may be left out.", "The remaining notes are on the crystal's structure and ground state.", "A real form can lie above another if it is made at high pressure or temperature. DFT can also misrank two forms, as r²SCAN puts rutile above anatase, and hcp Co above bcc.", "The gap in r²SCAN is typically 20 to 30% too narrow, by our tests."], "caution": "Some of these results are doubtful; see the notes after them.", "values": {"host_band_gap_eV": 1.77, "stable_charges": [1, 0], "transition_levels": [{"charges": "+1/0", "above_valence_band_eV": null, "below_conduction_band_eV": null}]}, "structure": {"origin_choice": 2, "cell": {"a": 4.03, "c": 6.864}, "sites": [["Na", "2c", 0.25, 0.25, 0.3552], ["Zn", "2a", 0.75, 0.25, 0], ["P", "2c", 0.25, 0.25, 0.7886]], "relaxed_in": "r²SCAN", "starting_structure": "a calculated one from the Materials Project"}, "ground_state": {"method": "r²SCAN", "program": "our DFT code", "energy_above_hull_meV_per_atom": 21, "magnetic_order": "none"}, "notes_on_the_results": {"notes": ["VASP then ran HSE06 on two of the defect's structures and on the perfect cell, with the atoms held. Those are the states that were stable in r²SCAN or might become so, and the hybrid hasn't tested any other charge. The valence-band top is the perfect cell's highest level, moved by r²SCAN's step from its k-point to the true top, and the gap of 1.8 eV is HSE06's by our DFT code.", "A carrier is widely spread in the hybrid. In so small a cell its exchange with itself and the size correction then make its level too deep, so that isn't settled.", "As the Fermi level rises through the gap, the defect's charge goes from +1 to 0. (+1/0) isn't settled, and came out 1.60 eV above the valence-band top and 0.17 eV below the conduction-band bottom. No negative state was found to be stable in the gap.", "Counting from the valence-band top, the study from r²SCAN's energies, in the same gap, has (+1/0) shallow, about 0.016 eV from the conduction-band bottom by a hydrogen-like model.", "At a charge of +1, it has 5 P at 2.88 to 2.93 Å, 4 Zn at 3.12 Å and 4 Na at 3.56 Å, where Na had 5 P at 2.97 to 3.02 Å, 4 Zn at 3.16 Å and 4 Na at 3.47 Å. At a charge of 0, with one unpaired electron, it has 5 P at 2.92 to 2.99 Å, 4 Zn at 3.12 Å and 4 Na at 3.52 Å, where Na had 5 P at 2.97 to 3.02 Å, 4 Zn at 3.16 Å and 4 Na at 3.47 Å.", "At a charge of 0 a carrier has a wide orbital, which in so small a cell gains up to 0.15 eV too much by exchange with itself, so it may be bound that much less.", "At a charge of −1 the extra electrons spread widely from each of the search's usual starting structures that settled in PBEsol, whose conduction band lies too low. So four distorted starting structures were relaxed again at a k-point where that band lies 0.22 eV higher. None gave a settled structure with those electrons localised in the gap. A DX centre isn't ruled out.", "The remaining notes are on the crystal's structure and ground state.", "The crystal lies 21 meV per atom above another structure of this formula, one built by analogy with a form of KZnP, in space group P6_3/mmc."], "on_the_method": {"known_error": "Twenty donors' levels were 0.13 eV from measured ones on average, but the eight deeper than 0.1 eV were 0.3 off and the worst 1.2."}}, "run_times": {"this_property": ["Our DFT code, r²SCAN single point (6 atoms, 96 k-points): 4 s on 4 vCPUs (AMD EPYC).", "Our DFT code, HSE06 single point with band energies (6 atoms, 128 k-points, bands at 3 k-points): 28 s on 16 vCPUs (AMD EPYC).", "Our DFT code, r²SCAN single point with band energies (6 atoms, 245 k-points, bands at 4 k-points): 4 s on 4 vCPUs (AMD EPYC).", "Our DFT code, r²SCAN DFPT Γ-point phonons, permittivity and Born charges with their ground state (6 atoms, 192 k-points, 1,352-point k-mesh for the density and further k-points of its own for the field's response): 36 s on 16 vCPUs (Intel Xeon).", "pydefect, finite-size charge corrections, 11 runs: 2 to 3 s each on 4 vCPUs, summing to 23 s.", "Its runs, timed or not, include those on the perfect crystal, and the semilocal search for the defect's structures."]}}